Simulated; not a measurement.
{"formula": "Sc2SiS", "space_group": "R-3m", "property": "Seebeck coefficient against doping and temperature", "of": {"carriers": "holes"}, "method": {"name": "Boltzmann equation at a constant relaxation time, on r²SCAN's bands with spin–orbit coupling", "program": "The DFT code and BoltzTraP2 26.3.1", "known_error": "In our tests on six undoped semimetals at 300 K, it had the wrong sign in four, and missed the measured coefficients by 9 to 177 μV/K. In later tests with the DFT code on ScAs and WSi₂, whose bands overlap by over 1 eV, it had the right signs, and missed their small coefficients by up to 7 μV/K. Our only test on a doped crystal whose bands overlap by over 0.1 eV in r²SCAN was Cu₃SbSe₄, which is really a semiconductor, and there it missed measured coefficients by up to 340 μV/K."}, "notes": ["Each mass is that of one parabolic band with as many holes and the same conductivity or Seebeck coefficient. Those are of the holes alone, and count the undoped crystal's own among them.", "The values without an axis are for grains of all orientations side by side.", "While one sign of carrier conducts, the coefficient depends on how the relaxation time changes with energy, and not on its length. The second set of values has scattering in proportion to the density of states, which in doped crystals missed measurements by more, nearly always falling short, and sometimes had the wrong sign. Among undoped semimetals it had the measured sign in CoSi, NbP, NbAs, TaAs and ScAs, but on r²SCAN's bands not in Fe₂VAl.", "Doping only moves the Fermi level in the static crystal's bands, which is crude at 10²¹ per cm³. Phonon drag and polarons are left out, and whether the crystal can be so doped or so heated isn't calculated."], "caution": "Some of these results are doubtful; see the notes after them.", "structure": {"cell": {"a": 3.747, "c": 18.954}, "sites": [["Sc", "6c", 0, 0, 0.2502], ["Si", "3a", 0, 0, 0], ["S", "3b", 0, 0, 0.5]], "relaxed_in": "r²SCAN", "starting_structure": "a guess, made by putting other elements into a known structure and scaling its cell"}, "values": {"net_doping_per_cm3": [1e+18, 1e+19, 1e+20, 1e+21], "seebeck_coefficient_microvolt_per_K": {"300 K": [-5, -5, -5, -4], "600 K": [-11, -11, -11, -9], "900 K": [-16, -16, -16, -11]}, "seebeck_coefficient_with_scattering_by_density_of_states_microvolt_per_K": {"300 K": [-13, -13, -14, -17], "600 K": [-27, -27, -27, -32], "900 K": [-36, -36, -37, -41]}, "seebeck_coefficient_by_axis_microvolt_per_K": {"a": {"300 K": [-2, -2, -2, -1], "600 K": [-6, -6, -5, -3], "900 K": [-8, -8, -8, -2]}, "c": {"300 K": [-15, -15, -15, -17], "600 K": [-30, -30, -31, -34], "900 K": [-44, -44, -44, -47]}}, "conductivity_over_relaxation_time_1e18_per_ohm_m_s": {"300 K": [190, 190, 190, 180], "600 K": [190, 190, 190, 180], "900 K": [190, 190, 190, 180]}, "conductivity_over_relaxation_time_by_axis_1e18_per_ohm_m_s": {"a": {"300 K": [220, 220, 220, 210], "600 K": [220, 220, 220, 220], "900 K": [230, 230, 220, 220]}, "c": {"300 K": [130, 130, 120, 110], "600 K": [130, 130, 130, 110], "900 K": [130, 130, 130, 110]}}, "undoped_seebeck_coefficient_microvolt_per_K": {"300 K": -5, "600 K": -11, "900 K": -16}, "undoped_seebeck_coefficient_with_scattering_by_density_of_states_microvolt_per_K": {"300 K": -13, "600 K": -27, "900 K": -36}, "undoped_seebeck_coefficient_by_axis_microvolt_per_K": {"a": {"300 K": -2, "600 K": -6, "900 K": -8}, "c": {"300 K": -15, "600 K": -30, "900 K": -44}}, "undoped_conductivity_over_relaxation_time_1e18_per_ohm_m_s": {"300 K": 190, "600 K": 190, "900 K": 190}, "undoped_conductivity_over_relaxation_time_by_axis_1e18_per_ohm_m_s": {"a": {"300 K": 220, "600 K": 220, "900 K": 230}, "c": {"300 K": 130, "600 K": 130, "900 K": 130}}, "undoped_carriers_of_each_sign_per_cm3": {"300 K": 1.4e+21, "600 K": 1.5e+21, "900 K": 1.6e+21}, "fermi_level_below_the_valence_band_top_eV": {"300 K": [0.86, 0.86, 0.87, 0.94], "600 K": [0.86, 0.86, 0.87, 0.93], "900 K": [0.85, 0.85, 0.86, 0.92]}, "conductivity_mass_in_electron_masses": {"300 K": [0.61, 0.61, 0.61, 0.67], "600 K": [0.62, 0.62, 0.63, 0.69], "900 K": [0.65, 0.65, 0.65, 0.71]}, "seebeck_mass_in_electron_masses": {"300 K": [0.88, 0.88, 0.9, 1.1], "600 K": [0.91, 0.91, 0.93, 1.1], "900 K": [0.97, 0.98, 0.99, 1.2]}, "overlap_of_these_bands_eV": 1.2}, "ground_state": {"method": "r²SCAN", "program": "dft", "energy_above_hull_meV_per_atom": 81, "magnetic_order": "none"}, "notes_on_the_results": {"notes": ["The undoped crystal's own electrons and holes change the coefficient by 10 μV/K or more up to 10²¹ per cm³ at 300 K, up to 10²¹ at 600 K and up to 10²¹ at 900 K, and the second set's often at heavier doping and lower temperature too. Those values, of which some even have their sign reversed, hang on the overlap, and on giving electrons and holes the same relaxation time. r²SCAN can close a real gap. HSE06 gives these bands no gap.", "The bands have an overlap of 1.20 eV, against an overlap of 1.18 eV without spin–orbit coupling. A narrow gap or an overlap can change much with the method, and these results with it.", "Within 0.3 eV of their top, the valence bands have maxima at Γ (one valley) and at Γ (one valley, 0.10 eV lower).", "BoltzTraP2 interpolated the bands from 826 k-points that symmetry leaves distinct, and misses further points in and around the overlap by about 5 meV.", "If the real crystal has a gap, even HSE06 may leave it too narrow or closed, since the structure was relaxed without one, which can move the bonds that set it.", "The undoped values hang on the overlap, and the coefficient above all on the assumption that electrons and holes have the same relaxation time.", "No doping that was calculated gives the coefficient the carriers' own sign, so they have no power factor.", "The remaining notes are on the crystal's structure and ground state.", "Another structure of this formula, one from Alexandria in space group Cmcm, lies 80 meV per atom below the crystal."]}, "run_times": {"this_property": ["r²SCAN+SOC single point with band energies, 4 runs (4 atoms, 864 k-points): from 7 s (bands at 58 k-points) to 12 s (bands at 263 k-points) on 16 vCPUs (AMD EPYC), summing to 40 s.", "BoltzTraP2, band interpolation and Boltzmann transport (4 atoms, 9 bands, 826 irreducible k-points): 54 s on 4 vCPUs (AMD EPYC).", "BoltzTraP2, band interpolation and search for valleys (4 atoms, 9 bands, 826 irreducible k-points): 44 s on 4 vCPUs (AMD EPYC).", "Together these used 17 vCPU-minutes."]}}